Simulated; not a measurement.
{"formula": "Ba2AgPuO6", "space_group": "I4/m", "property": "orbital make-up of the electronic states", "method": {"name": "r²SCAN+U (U = 1 eV on Pu), with Löwdin's projections of the states", "program": "dft", "known_error": "We haven't tested it with a U on an f shell, and without a U another choice of orbitals often changes a share by 10 to 60% of itself, and typically moves a centre by 0.1 eV, or by 0.3 for an early metal's d and 0.7 for a metal's p."}, "notes": ["The DFT code projects the states on free atoms' orbitals, made orthogonal by Löwdin's method, and our own script averages over energy, so counts and shares are approximate.", "A shell's centre is the mean energy of the middle 80% of its filled states, over all its element's atoms, and its marks are the means around their 10% and 90% points. Its count includes its share of the bonds, so a formally empty shell has one too.", "What a shell has below the lowest energy that is counted, as in the 2s bands of N, O and F, is left out, so its count can be short.", "Energies are from the valence-band top, and states are counted down to −12 eV, or −17 for Ba 5p. A shell may have gaps between its marks, so its centre is a mean and needn't be a level. Weight in a distant band can pull a mark far out, and the centre too.", "The U lowers the filled states of the shell that it acts on and raises the empty ones, so these figures depend on its size.", "In reality the 5f states of Pu are much changed by spin–orbit coupling and by correlation, which are left out, so their figures are only a rough guide.", "The shares of the highest filled and the lowest empty state are means over any states that are degenerate with them. Those within 0.3 eV can differ, since a flatter band nearby can outweigh that state.", "The rest of the states lies in shells that aren't named, such as most elements' outer s, or in no orbital, as between the atoms. Most metals' empty p shells aren't projected on, so their neighbours' counts and shares take in part of that weight.", "The empty d shell of Ba is projected on for the shares, and not for the counts.", "The d shells of Ba and Pu are wide enough to take in part of the neighbours' states, so their weight in the filled states can be too high.", "These states are calculated without spin–orbit coupling, which would split Ba 5p.", "The remaining notes are on the crystal's structure and ground state.", "With spin–orbit coupling a gap in r²SCAN+U is usually too narrow, so it needn't be nearer the real one than the gap without.", "r²SCAN+U can choose the wrong magnetic order, or give one to a crystal that really has none."], "caution": "The crystal's structure or ground state is in some doubt; see the notes after the results.", "values": {"filled_shells": {"Ag 4d": {"electrons_per_atom": 9.7, "centre_eV": -2.14, "lower_mark_eV": -4.1, "upper_mark_eV": -0.4}, "Ba 5p": {"electrons_per_atom": 5.9, "centre_eV": -11.66, "lower_mark_eV": -11.9, "upper_mark_eV": -10.8}, "Pu 6d": {"electrons_per_atom": 1.7, "centre_eV": -4.05, "lower_mark_eV": -7.1, "upper_mark_eV": -3.0}, "Pu 5f": {"electrons_per_atom": 4.8, "centre_eV": -2.54, "lower_mark_eV": -3.8, "upper_mark_eV": -0.7}, "O 2p": {"electrons_per_atom": 4.8, "centre_eV": -2.85, "lower_mark_eV": -4.5, "upper_mark_eV": -1.1}}, "shares_within_0.3_eV_of_the_valence_band_top_percent": {"Ag 4d": 39, "O 2p": 38, "Pu 5f": 16, "Ba 5d": 1, "the rest": 6}, "shares_within_0.3_eV_of_the_conduction_band_bottom_percent": {"Pu 5f": 77, "O 2p": 17, "Ba 5d": 3, "Ag 4d": 1, "the rest": 3}, "shares_of_the_highest_filled_state_percent": {"O 2p": 41, "Ag 4d": 40, "Pu 5f": 13, "Ba 5d": 1, "the rest": 5}, "shares_of_the_lowest_empty_state_percent": {"Pu 5f": 77, "O 2p": 14, "Ba 5d": 3, "the rest": 5}}, "structure": {"cell": {"a": 6.031, "c": 8.77}, "sites": [["Ag", "2a", 0, 0, 0], ["Ba", "4d", 0, 0.5, 0.25], ["Pu", "2b", 0, 0, 0.5], ["O", "4e", 0, 0, 0.2701], ["O", "8h", 0.2172, 0.3242, 0]], "relaxed_in": "r²SCAN+U (U = 1 eV on Pu)", "starting_structure": "a calculated one, made by putting other elements into a structure from the Materials Project or the Crystallography Open Database and relaxing it with the learned potential PET-OMat"}, "ground_state": {"method": "r²SCAN+U", "program": "dft", "energy_above_hull_meV_per_atom": 0, "magnetic_order": "antiferromagnetic"}, "notes_on_the_results": {"notes": ["The highest energy at which Ba 5p holds most of the states is −11.41 eV, and the next band begins 6.25 eV above that.", "The remaining notes are on the crystal's structure and ground state.", "The ground state's moments on plutonium are the spins alone, without the orbital moments that spin–orbit coupling brings. The real moments on plutonium, and their order, may be quite different, or they may vanish.", "The electrons with a U may settle in several states, and this is the lowest that a search found in this cell."]}, "run_times": {"this_property": ["r²SCAN+U single point with density of states, 2 runs (20 atoms, 75 k-points, 726-point k-mesh for the density of states, spin-polarised): 7.3 to 11 min each on 16 vCPUs (Intel Xeon).", "Of these, the runs added for the analysis of the shells (methods run: r²SCAN+U) used 2.0 vCPU-hours.", "Of these, the runs added for the analysis of the band edges (methods run: r²SCAN+U) used 2.9 vCPU-hours.", "A calculation may also rest on runs that weren't added for it."]}}